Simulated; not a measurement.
{"formula": "AsPO4", "space_group": "Pnma", "property": "one free layer's structure and bands, and the energy to peel it off the crystal", "method": {"name": "r²SCAN+rVV10, with HSE06 for the gap that is marked so", "program": "our DFT code", "known_error": "In our tests its exfoliation energies lay within the wide scatter of measurements for three crystals and 35% under the one measurement for a fourth, the gaps of 11 monolayers were on average a fifth narrower than tunnelling spectra give on a substrate (which itself narrows them), and the ionisation energies of three dichalcogenides were within 0.15 eV of the usual values on a substrate, so that with the narrow gaps their affinities came out 0.4 to 0.6 eV too large, while wide-gap BN's ionisation energy was 1.5 eV too small. Those tests were all without HSE06."}, "notes": ["Energies are for each Å² that the layer has in the crystal.", "The layer's values leave out spin–orbit coupling.", "The shortest contact between the crystal's layers is O–O.", "The layer was relaxed with about 14 Å of vacuum between its images, keeping its symmetry, and wasn't tested for distortions or unstable vibrations. Its cell is converged to about 0.3% by its stress, with any steps made between relaxations in fixed cells.", "The space group and the ground state are the bulk crystal's, as are the sizes of the errors in the later notes, though their warnings about the method hold for the layer too.", "The remaining notes are on the crystal's structure and ground state.", "The gap in r²SCAN+rVV10 is typically 20 to 30% too narrow, by our tests."], "caution": "Some of these results are doubtful; see the notes after them.", "values": {"exfoliation_energy_meV_per_Å2": 59.8, "exfoliation_energy_meV_per_atom": 179, "layer_band_gap_eV": 5.02, "layer_gap_is_direct": true, "layer_valence_top_at": "Γ", "layer_conduction_bottom_at": "Γ", "layer_band_gap_hse06_eV": 6.25, "layer_ionisation_energy_eV": 9.1, "layer_electron_affinity_eV": 4.08, "layer_magnetic_order": "none", "layer_thickness_between_outermost_nuclei_Å": 4.97, "layer_strain_when_freed_percent": {"least": 0.7, "greatest": 2.3}, "layer_spacing_in_the_crystal_Å": 4.15, "shortest_contact_between_layers_Å": 2.99}, "structure": {"free_layer": {"layer_group_in_its_standard_setting": "pm2_1n", "cell": {"a": 5.076, "b": 7.272, "gamma": 90.0}, "columns": ["element", "x", "y", "height_Å"], "atoms": [["As", 0.5, 0.4861, -0.007], ["As", 0.0, 0.9861, 0.007], ["P", 0.0, 0.63, -1.344], ["P", 0.5, 0.13, 1.344], ["O", 0.0, 0.7541, -2.484], ["O", 0.2415, 0.4943, -1.231], ["O", 0.7585, 0.4943, -1.231], ["O", 0.5, 0.2374, -0.057], ["O", 0.0, 0.7374, 0.057], ["O", 0.2585, 0.9943, 1.231], ["O", 0.7415, 0.9943, 1.231], ["O", 0.5, 0.2541, 2.484]], "relaxed_in": "r²SCAN+rVV10"}, "bulk_crystal": {"cell": {"a": 8.301, "b": 5.04, "c": 7.108}, "sites": [["As", "4c", 0.2494, 0.25, 0.1998], ["P", "4c", 0.0782, 0.25, 0.819], ["O", "4c", 0.2333, 0.25, 0.9457], ["O", "4c", 0.4208, 0.25, 0.5827], ["O", "8d", 0.0971, 0.0043, 0.6863]], "relaxed_in": "r²SCAN+rVV10", "starting_structure": "a measured one from the Crystallography Open Database"}}, "ground_state": {"method": "r²SCAN+rVV10", "program": "our DFT code", "energy_above_hull_meV_per_atom": 0, "magnetic_order": "none"}, "notes_on_the_results": {"notes": ["Where the edges lie is less sure than the gap, since other valleys may come close.", "In HSE06, by our DFT code, at the same positions and without spin–orbit coupling, the layer's gap is 6.25 eV, direct or nearly so. The crystal's gap in HSE06 is 6.50 eV.", "The remaining notes are on the crystal's structure and ground state.", "An estimate puts this formula's other structure higher. It rests on a stored DFT result in VASP's r²SCAN+D4, shifted by a fit to the scale of our DFT code's r²SCAN+rVV10. Only the shift depends on a structure that a learned potential relaxed."]}, "run_times": {"this_property": ["Our DFT code, r²SCAN+rVV10 single point, 3 runs: from 18 s (24 atoms, 80 k-points) to 31 s (12 atoms, 20 k-points, cell with vacuum) on 4 vCPUs, summing to 73 s.", "Our DFT code, r²SCAN+rVV10 single point, 6 runs (24 atoms, 80 k-points): 7 to 11 s each on 16 vCPUs (AMD EPYC), summing to 52 s.", "Our DFT code, r²SCAN+rVV10 relaxation in a fixed cell, 5 runs (12 atoms, 20 k-points, cell with vacuum): from 11 s (5 steps) to 14 s (7 steps) on 16 vCPUs, summing to 64 s.", "Our DFT code, r²SCAN+rVV10 single point with band energies (12 atoms, 20 k-points, bands at 34 k-points, cell with vacuum): 17 s on 16 vCPUs (Intel Xeon).", "Our DFT code, r²SCAN+rVV10 single point with band energies (12 atoms, 20 k-points, bands at 8 k-points, cell with vacuum): 32 s on 4 vCPUs (Intel Xeon).", "Our DFT code, HSE06 single point with band energies (12 atoms, 12 k-points, bands at 3 k-points, cell with vacuum): 19 s on 32 vCPUs (AMD EPYC).", "Our DFT code, HSE06 single point with band energies (24 atoms, 24 k-points, bands at 5 k-points): 28 s on 16 vCPUs (AMD EPYC).", "Together these used 60 vCPU-minutes."]}}